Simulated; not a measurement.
{"formula": "SrAl2Sb2", "space_group": "R-3m", "property": "lattice thermal conductivity", "of": {"temperature_K": 300}, "method": {"name": "the phonons' Boltzmann equation with three-phonon, four-phonon and isotope scattering but none by electrons, and wave-like tunnelling between branches, on forces from r²SCAN+rVV10", "program": "The DFT code, phono3py 4.13 and FourPhonon 1.3, with our own scripts for the force constants", "known_error": "In our test of r²SCAN near 300 K on 44 crystals that are bonded in three dimensions, it lay typically 13% above single crystals' measured values and 50% above polycrystals', and one in ten was off by a factor of 2. None of those was a metal or a magnet, or held hydrogen."}, "notes": ["The conductivity is a mean over directions, for the perfect lattice as it is at 0 K, whether or not that survives to this temperature.", "The force constants were fitted to the forces in 114 randomly displaced supercells, without the long-range forces of Born charges, for which the crystal's gap in r²SCAN+rVV10 is too narrow.", "The strongest bonds set the cubic forces' share, which says little of a loosely held atom.", "The carriers' medians are weighted by the heat that each mode carries, and that of the free path needn't be the product of the other two. These medians follow whichever modes still carry the heat, so more scattering can raise them.", "Branches are counted from the lowest at each wavevector.", "The phonons' mesh has 2,601 wavevectors, and a listed mode's share of the heat is that of all its equivalent wavevectors together. The modes nearest Γ also stand for the longer waves that the mesh misses, so their shares, and those of the lowest frequencies, depend on the mesh.", "Tunnelling between branches is in the conductivity, and is left out of the shares of the heat and of the medians.", "The grains' walls are taken to scatter every phonon. The values by axis within one grain include tunnelling.", "The crystal is taken as perfectly ordered, and any mixing of its elements on one kind of site, as in a solid solution, would usually lower the conductivity, and greatly if their masses differ widely.", "As calculated, the crystal has no gap, or one of under 0.1 eV. Heat that electrons carry, which is most of a good metal's, is left out, and so is their scattering of phonons.", "The heat capacity and the diffusivity too are the vibrations' alone.", "Wavevectors q are in the reciprocal axes of the conventional cell.", "The values leave out spin–orbit coupling."], "caution": "Some of these results are doubtful; see the notes after them.", "structure": {"cell": {"a": 4.362, "c": 27.109}, "sites": [["Sr", "3a", 0, 0, 0], ["Al", "6c", 0, 0, 0.4531], ["Sb", "6c", 0, 0, 0.2523]], "relaxed_in": "r²SCAN+rVV10", "starting_structure": "a calculated one from the Alexandria database"}, "values": {"conductivity_W_per_m_K": 10, "conductivity_by_axis_W_per_m_K": {"a": 11, "b": 11, "c": 8.9}, "isotopically_pure_conductivity_W_per_m_K": 10, "conductivity_in_100_nm_grains_W_per_m_K": 6.6, "conductivity_by_axis_within_one_100_nm_grain_W_per_m_K": {"a": 7.0, "b": 7.0, "c": 5.8}, "frequency_below_which_heat_is_carried_in_100_nm_grains_cm-1": {"50%": 75, "90%": 112}, "percent_of_heat_by_the_lowest_three_branches_in_100_nm_grains": 53, "lattice_thermal_diffusivity_mm2_per_s": 7.9, "isochoric_heat_capacity_MJ_per_m3_K": 1.3, "heat_carriers": {"median_free_path_nm": 44, "median_speed_km_per_s": 2.2, "median_lifetime_ps": 19, "percent_of_heat_capacity_that_carries_half_the_heat": 5.1}, "frequency_below_which_heat_is_carried_cm-1": {"50%": 66, "90%": 104}, "percent_of_heat_by_frequency_cm-1": {"0 to 20": 7, "20 to 40": 16, "40 to 60": 21, "60 to 80": 20, "80 to 100": 23, "100 to 120": 8, "over 120": 5}, "percent_of_heat_by_branch": {"1": 19, "2": 22, "3": 20, "4": 10, "5": 14, "6": 8, "7 to 15": 7}, "modes_that_carry_the_most_heat": [{"branch": 3, "at": "q = (1/17, 0, 0)", "equivalent_wavevectors": 6, "frequency_cm-1": 25, "speed_km_per_s": 4.9, "lifetime_ps": 48, "percent_of_heat": 1.4}, {"branch": 1, "at": "q = (1/17, 0, 1/3)", "equivalent_wavevectors": 6, "frequency_cm-1": 14, "speed_km_per_s": 2.2, "lifetime_ps": 300, "percent_of_heat": 1.4}, {"branch": 3, "at": "q = (0, 1/17, 1/3)", "equivalent_wavevectors": 6, "frequency_cm-1": 28, "speed_km_per_s": 4.1, "lifetime_ps": 76, "percent_of_heat": 1.3}, {"branch": 2, "at": "q = (1/17, 0, 0)", "equivalent_wavevectors": 6, "frequency_cm-1": 15, "speed_km_per_s": 3.0, "lifetime_ps": 90, "percent_of_heat": 1.0}, {"branch": 3, "at": "q = (1/17, 1/17, 1/3)", "equivalent_wavevectors": 12, "frequency_cm-1": 47, "speed_km_per_s": 4.7, "lifetime_ps": 27, "percent_of_heat": 1.0}, {"branch": 2, "at": "q = (1/17, 0, 1/3)", "equivalent_wavevectors": 6, "frequency_cm-1": 14, "speed_km_per_s": 2.2, "lifetime_ps": 180, "percent_of_heat": 0.9}, {"branch": 1, "at": "q = (1/17, 0, 0)", "equivalent_wavevectors": 6, "frequency_cm-1": 13, "speed_km_per_s": 2.8, "lifetime_ps": 95, "percent_of_heat": 0.9}, {"branch": 3, "at": "q = (1/17, 1/17, 0)", "equivalent_wavevectors": 6, "frequency_cm-1": 42, "speed_km_per_s": 4.4, "lifetime_ps": 48, "percent_of_heat": 0.8}], "heat_capacity_weighted_anharmonic_linewidth_percent_of_frequency": 0.72, "cubic_forces_at_classical_thermal_displacements_percent_of_harmonic": 20, "four_phonon_percent_of_heat_carrying_phonons_scattering": 14, "tunnelling_percent_of_conductivity": 1}, "ground_state": {"method": "r²SCAN+rVV10", "program": "dft", "energy_above_hull_meV_per_atom": 36, "magnetic_order": "none"}, "notes_on_the_results": {"notes": ["The conductivity would be 18% higher without four-phonon scattering, and unchanged in the relaxation-time approximation.", "Our own correction for the longest sound waves, which phono3py's mesh samples poorly, gives 4% of the conductivity.", "By the fitted force constants, the lowest optical mode at Γ is 69 cm⁻¹, moving the atoms mostly perpendicular to c, with 81% of its kinetic energy on Sb and 19% on Al; and the lowest mode of the waves that double the cell, at q = (0, 0, 3/2), is 40 cm⁻¹, moving the atoms mostly perpendicular to c, with 58% of its kinetic energy on Sb, 30% on Sr and 11% on Al. Under 40 cm⁻¹ the fit can be off by tens of cm⁻¹, and can hide a weak instability. A mode can be low because its atoms are heavy, so these shares needn't show which atom is held most loosely.", "A separate calculation of its harmonic spectrum, by frozen waves, found no imaginary mode at its own wavevectors.", "The remaining notes are on the crystal's structure and ground state.", "In r²SCAN+rVV10, a gap as narrow as this crystal's is often half the real one, or less."]}, "run_times": {"this_property": ["Drawing of randomly displaced supercells: 1 s on 4 vCPUs (AMD EPYC).", "r²SCAN+rVV10 single point, 118 runs: from 6 s (20 atoms, 3×3×3 k-mesh) to 39 s (30 atoms, 36 k-points) on 16 vCPUs (AMD EPYC), summing to 31 min.", "phono3py and FourPhonon, phonon Boltzmann transport with three-phonon scattering and randomly sampled four-phonon processes, after a fit of force constants to given forces (5 atoms, 2,601 three-phonon q-points): 3.2 min on 16 vCPUs (AMD EPYC).", "Together these used 9.1 vCPU-hours."]}}